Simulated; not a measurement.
{"formula": "K2NaPu3O12", "space_group": "R-3m", "property": "electric field gradients and quadrupole couplings", "method": {"name": "r²SCAN+U (U = 1 eV on Pu)", "program": "dft", "known_error": "In our tests on 74 crystals, none a known magnet or with a U, 83 quadrupole couplings lay typically 10% from the measured ones, but small ones can be far off, and in four salts with nearly degenerate d orbitals Fe's Mössbauer splittings were mostly 1.6 to 3 times too large."}, "notes": ["The gradients are for atoms at rest. Vzz is the tensor's principal value of largest size. A coupling is the size of eQVzz/h, for the isotope's tabulated quadrupole moment Q (Stone, IAEA, INDC(NDS)-0833, 2021). A site's number counts its element's sites in the structure's order.", "Spin–orbit coupling is left out, which can move the gradients at and beside Pu. In our tests it moved some heavy elements' by next to nothing, and Bi's in Bi₂Se₃ by over half.", "The remaining notes are on the crystal's structure and ground state.", "With spin–orbit coupling a gap in r²SCAN+U is usually too narrow, so it needn't be nearer the real one than the gap without.", "r²SCAN+U can choose the wrong magnetic order, or give one to a crystal that really has none."], "caution": "Some of these results are doubtful; see the notes after them.", "structure": {"cell": {"a": 7.889, "c": 16.263}, "sites": [["K", "6c", 0, 0, 0.3945], ["Na", "3a", 0, 0, 0], ["Pu", "9d", 0.5, 0, 0.5], ["O", "18h", 0.129, 0.871, 0.1411], ["O", "18h", 0.1364, 0.8636, 0.7265]], "relaxed_in": "r²SCAN+U (U = 1 eV on Pu)", "starting_structure": "a calculated one from the Alexandria database"}, "values": {"sites": {"K": {"Vzz_1e21_V_per_m2": 0.153, "asymmetry": 0.01, "isotope": "39K", "quadrupole_coupling_size_MHz": 0.222, "highest_NQR_line_MHz": 0.111}, "Na": {"Vzz_1e21_V_per_m2": 0.098, "asymmetry": 0.0, "Vzz_axis": "along c", "isotope": "23Na", "quadrupole_coupling_size_MHz": 0.246, "highest_NQR_line_MHz": 0.123}, "Pu": {"Vzz_1e21_V_per_m2": null}, "O1": {"Vzz_1e21_V_per_m2": 5.09, "asymmetry": 0.89, "isotope": "17O", "quadrupole_coupling_size_MHz": 3.15, "highest_NQR_line_MHz": 0.848}, "O2": {"Vzz_1e21_V_per_m2": 5.05, "asymmetry": 0.13, "isotope": "17O", "quadrupole_coupling_size_MHz": 3.12, "highest_NQR_line_MHz": 0.934}}}, "ground_state": {"method": "r²SCAN+U", "program": "dft", "energy_above_hull_meV_per_atom": 104, "magnetic_order": "ferrimagnetic", "kind_of_order_is_decided_in_this_method": false}, "notes_on_the_results": {"notes": ["In 10²¹ V/m², Vzz comes out as +134 (asymmetry 0.14) at Pu. That isn't given as a value, since the f shell may be partly filled, and this calculation can't be relied on for which of its orbitals are filled.", "The gradients are those of the magnetic state, whose order, uneven filling of the orbitals or slight distortion can give a site a gradient or an asymmetry that the structure's symmetry forbids. Where it makes a site's atoms differ, the largest is given. Vzz runs from +4.73 to +5.09 at O1. An NQR line leaves out the hyperfine field of that order, which would split it.", "Where the asymmetry is near 1, Vzz's sign and axis say little.", "The remaining notes are on the crystal's structure and ground state.", "The ground state's moments on plutonium are the spins alone, without the orbital moments that spin–orbit coupling brings. The real moments on plutonium, and their order, may be quite different, or they may vanish.", "The magnetic order is undecided, since the lowest states are too close to rank with confidence.", "The electrons with a U may settle in several states, and this is the lowest that a search found in this cell."]}, "run_times": {"this_property": ["r²SCAN+U single point with electric field gradients (18 atoms, 196 k-points, spin-polarised): 2.1 min on 16 vCPUs (Intel Xeon)."]}}